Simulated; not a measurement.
{"formula": "Na3Sr2NbSe6", "space_group": "C2/m", "property": "Bader charges", "method": {"name": "r²SCAN+rVV10, with Bader's analysis of the density", "program": "our DFT code", "known_error": "In our tests on over 100 crystals, our DFT code's and VASP's mean charges of an element differed by 0.01 e in the median, and by about 0.3 e at most, in perchlorates, where our DFT code's match a calculation with all the electrons."}, "notes": ["Sites are numbered by element in the order of the structure's list, and are given only where an element's atoms differ by 0.05 e or more.", "A Bader charge is not an oxidation state: in a salt it's usually smaller, and in an alloy it also counts how the atoms share the space.", "Our own script averages the atoms' charges, and gives any maximum of the density on a bond between two like atoms of a non-metal or metalloid to those atoms."], "caution": "The crystal's structure or ground state is in some doubt; see the notes after the results.", "values": {"mean_charges_e": {"Na": 0.86, "Sr": 1.48, "Nb": 1.93, "Se": -1.24}, "charges_of_unlike_sites_e": {"Se1": -1.21, "Se2": -1.26}, "mean_basin_volumes_Å3": {"Na": 9.8, "Sr": 18.8, "Nb": 13.7, "Se": 38.4}}, "structure": {"cell": {"a": 7.306, "b": 12.657, "c": 7.174, "beta": 110.29}, "sites": [["Na", "2a", 0, 0, 0], ["Na", "4g", 0, 0.3294, 0], ["Sr", "4h", 0, 0.1667, 0.5], ["Nb", "2d", 0, 0.5, 0.5], ["Se", "4i", 0.2889, 0, 0.7281], ["Se", "8j", 0.2247, 0.3536, 0.7348]], "relaxed_in": "r²SCAN+rVV10", "starting_structure": "a calculated one from the Alexandria database"}, "ground_state": {"method": "r²SCAN+rVV10", "program": "our DFT code", "energy_above_hull_meV_per_atom": 56, "magnetic_order": "none"}, "notes_on_the_results": {"notes": ["The remaining notes are on the crystal's structure and ground state.", "At its size, the gap in r²SCAN+rVV10 is typically 20 to 40% too narrow, by our tests, and can be under half the real one."]}, "run_times": {"this_property": ["Our DFT code, r²SCAN+rVV10 single point with Bader charges (12 atoms, 135 k-points): 11 s on 16 vCPUs (Intel Xeon)."]}}